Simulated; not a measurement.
{"material": "amorphous Si₆₀B₃₂Zr₈ oxide", "family": "silicate glasses and oxynitrides", "design": {"base": "Si", "second": "B", "second_percent": 32, "third": "Zr", "third_percent": 8, "fourth": null, "fourth_percent": 0, "nitrogen": 0}, "nominal_atomic_percent": {"B": 11.27, "O": 64.79, "Si": 21.13, "Zr": 2.82}, "method": "One cell of this glass, which learned potentials quenched from the melt and DFT then relaxed. One cell's values scatter about the glass's. Springs kept the hot anions from pairing. So fast a quench leaves more disorder than a real glass has, and the composition may really crystallise or unmix. VASP then calculated the cells in r²SCAN+rVV10 at one k-point, without spin. A learned potential proposes how the ions follow a strain or a field, and directions in which it slides are pinned. That can leave one cell's modulus a fifth too high. The moduli are Voigt's averages, an upper bound. Neighbours are counted within 1.32 times the cation's usual distance to its three nearest anions, and their means are over the cations. The mean bond length averages each kind of bond's median. The formation energy is from the elements' crystals and molecules, with no correction. The electrons' responses are plain r²SCAN's. The spectrum is of independent electrons on a finer mesh, with the empty bands raised by HSE06's shift. Tauc's line is fitted where α is 30,000 to 100,000 per cm, and no gap is given where it ends well below the cells' lowest transitions. The index is at 633 nm, from ε∞ in a finite field, with that spectrum's dispersion.", "check_against_measurements": {"summary": "Against measurements on dense films and bulk glasses of oxides and oxynitrides, this method's mean error, and its root-mean-square error in a change, were: density 1% low and 5% (45 cases); Young's modulus 18% low and 21% (29 cases); index 1% high and 3% (34 cases); dielectric constant κ 3% low and 37% (76 cases); Tauc gap 13% low and 23% (31 cases, and 1 with no value). Over amorphous materials of all sorts, they were 1% high and 2% for 50 bond lengths, and 1% high and 13% for 53 coordination numbers. No formation energy or thermal conductivity was compared.", "properties": {"density": {"bar": "met", "least_change_taken_as_resolved": "12%"}, "Young's modulus": {"bar": "missed, with an error in a change of 21% (23% among films), against a bar of 11% and 64% for predicting no change", "least_change_taken_as_resolved": "26%"}, "refractive index": {"bar": "missed, with an error in a change of 4.1% among films, against a bar of 3.5% and 19% for predicting no change", "least_change_taken_as_resolved": "7%"}, "dielectric constant κ": {"bar": "missed, with an error in a change of 37% (45% among films), against a bar of 15% and 90% for predicting no change", "least_change_taken_as_resolved": "57%"}, "Tauc gap": {"bar": "missed, with an error in a change of 23%, against a bar of 9% and 39% for predicting no change", "least_change_taken_as_resolved": "26%"}, "mean bond length": {"bar": "missed, with an error in a change of 2.7% among films, against a bar of 2% and 22% for predicting no change", "least_change_taken_as_resolved": "4%"}, "mean coordination number": {"bar": "missed, with an error in a change of 13% (15% among films), against a bar of 10% and 69% for predicting no change", "least_change_taken_as_resolved": "17%"}}}, "atoms_in_the_cell": {"B": 10, "O": 63, "Si": 21, "Zr": 3}, "density_g_per_cm3": 2.268, "youngs_modulus_gpa": 42.424, "mean_coordination": 3.706, "mean_bond_length_angstrom": 1.59, "formation_energy_ev_per_atom": -2.92, "static_dielectric_constant": 4.092, "refractive_index": 1.495, "tauc_gap_ev": 6.99, "bulk_modulus_gpa": 25.817, "shear_modulus_gpa": 17.3, "electronic_dielectric_constant": 2.209, "hse06_gap_between_levels_at_gamma_ev": 7.133, "failures": [], "structure_from_the_learned_potential": {"cubic_cell_side_angstrom": 11.33, "positions_angstrom": {"B": [[2.379, 10.665, 0.669], [8.791, 0.357, 8.926], [6.851, 2.052, 8.833], [10.713, 8.529, 0.461], [9.725, 4.554, 9.901], [0.815, 6.846, 10.434], [6.236, 7.753, 10.393], [3.378, 4.41, 8.758], [5.167, 9.852, 4.632], [6.468, 0.619, 4.654]], "O": [[4.001, 1.535, 10.179], [8.637, 9.107, 3.767], [3.307, 5.668, 8.275], [2.411, 2.579, 5.827], [1.232, 9.939, 3.703], [1.858, 3.186, 0.447], [6.563, 2.817, 7.742], [3.862, 9.535, 4.356], [5.487, 11.106, 5.135], [6.143, 6.836, 0.073], [5.465, 7.599, 9.298], [7.687, 6.818, 4.863], [1.062, 7.529, 2.777], [8.948, 10.526, 9.603], [1.352, 1.271, 10.076], [10.148, 6.14, 2.058], [9.973, 4.424, 11.236], [7.104, 4.389, 5.735], [0.876, 7.213, 9.133], [7.543, 0.881, 8.727], [9.485, 5.805, 9.402], [0.85, 9.586, 7.957], [9.744, 3.463, 9.087], [6.409, 2.449, 10.055], [7.078, 0.293, 3.488], [1.09, 5.009, 2.126], [9.556, 8.543, 11.116], [9.89, 0.964, 8.396], [5.581, 5.375, 2.243], [3.337, 8.863, 7.418], [5.009, 3.194, 0.742], [3.005, 0.586, 3.748], [2.27, 9.509, 1.382], [0.742, 7.387, 6.5], [6.106, 8.885, 4.474], [0.195, 2.665, 7.284], [2.516, 3.434, 8.318], [2.856, 0.026, 8.272], [5.491, 6.468, 6.326], [10.939, 9.349, 1.577], [0.603, 2.512, 3.249], [7.894, 5.263, 1.202], [9.644, 3.542, 2.328], [8.947, 2.701, 6.633], [0.4, 7.695, 0.096], [9.975, 7.924, 7.96], [7.059, 8.841, 10.449], [10.224, 5.563, 6.827], [6.796, 1.777, 5.316], [2.909, 10.583, 10.753], [4.33, 4.103, 9.69], [3.379, 5.233, 0.95], [10.979, 1.829, 0.843], [3.783, 3.601, 3.033], [1.275, 5.604, 10.782], [9.869, 0.943, 3.037], [2.103, 10.726, 5.945], [11.306, 5.847, 4.418], [7.08, 7.536, 2.411], [1.373, 4.845, 6.362], [1.909, 0.553, 1.151], [8.172, 10.551, 0.816], [7.812, 6.344, 7.444]], "Si": [[2.311, 10.102, 7.404], [7.36, 2.9, 6.319], [2.797, 0.559, 9.768], [0.27, 8.09, 7.904], [6.681, 6.283, 1.488], [2.569, 10.532, 4.426], [4.456, 4.329, 1.77], [10.594, 2.218, 2.401], [4.905, 2.833, 10.505], [1.054, 9.08, 2.364], [6.997, 5.977, 6.068], [1.859, 4.783, 0.72], [0.249, 5.918, 6.0], [1.148, 1.737, 0.281], [8.384, 9.648, 10.836], [7.396, 8.087, 3.904], [9.343, 6.416, 7.902], [1.615, 3.364, 6.971], [9.419, 4.837, 1.377], [10.03, 2.479, 7.825], [0.229, 6.157, 2.864]], "Zr": [[8.645, 10.788, 2.697], [4.365, 7.211, 7.766], [2.447, 2.429, 3.888]]}}, "structure_relaxed_by_dft": {"cubic_cell_side_angstrom": 11.317, "positions_angstrom": {"B": [[2.374, 10.647, 0.658], [8.8, 0.339, 8.926], [6.853, 2.06, 8.85], [10.687, 8.505, 0.46], [9.726, 4.54, 9.897], [0.824, 6.835, 10.412], [6.209, 7.74, 10.381], [3.366, 4.415, 8.771], [5.165, 9.831, 4.618], [6.471, 0.612, 4.648]], "O": [[4.006, 1.548, 10.172], [8.648, 9.091, 3.773], [3.29, 5.677, 8.281], [2.427, 2.557, 5.835], [1.224, 9.932, 3.693], [1.872, 3.178, 0.457], [6.556, 2.798, 7.74], [3.853, 9.521, 4.348], [5.492, 11.082, 5.129], [6.117, 6.814, 0.063], [5.442, 7.59, 9.272], [7.681, 6.8, 4.846], [1.057, 7.516, 2.768], [8.945, 10.474, 9.575], [1.35, 1.278, 10.062], [10.12, 6.145, 2.057], [9.984, 4.432, 11.234], [7.099, 4.379, 5.736], [0.885, 7.207, 9.111], [7.558, 0.895, 8.779], [9.472, 5.784, 9.385], [0.844, 9.589, 7.945], [9.748, 3.437, 9.098], [6.41, 2.484, 10.065], [7.082, 0.28, 3.477], [1.065, 4.997, 2.111], [9.518, 8.502, 11.12], [9.901, 0.942, 8.392], [5.579, 5.395, 2.264], [3.322, 8.872, 7.392], [4.997, 3.208, 0.765], [3.004, 0.584, 3.717], [2.263, 9.487, 1.369], [0.746, 7.38, 6.485], [6.098, 8.86, 4.449], [0.202, 2.658, 7.276], [2.507, 3.436, 8.326], [2.853, 0.048, 8.253], [5.479, 6.459, 6.311], [10.919, 9.336, 1.572], [0.607, 2.52, 3.241], [7.875, 5.25, 1.182], [9.623, 3.544, 2.333], [8.94, 2.693, 6.646], [0.392, 7.681, 0.085], [9.965, 7.915, 7.952], [7.031, 8.826, 10.441], [10.214, 5.554, 6.82], [6.802, 1.767, 5.309], [2.909, 10.577, 10.728], [4.315, 4.121, 9.708], [3.371, 5.25, 0.969], [10.962, 1.841, 0.84], [3.776, 3.623, 3.053], [1.281, 5.591, 10.76], [9.863, 0.94, 3.039], [2.091, 10.735, 5.927], [11.289, 5.831, 4.412], [7.099, 7.541, 2.384], [1.378, 4.83, 6.347], [1.889, 0.541, 1.146], [8.167, 10.55, 0.796], [7.8, 6.343, 7.431]], "Si": [[2.297, 10.117, 7.388], [7.357, 2.889, 6.318], [2.802, 0.576, 9.752], [0.273, 8.087, 7.888], [6.674, 6.282, 1.478], [2.563, 10.523, 4.413], [4.453, 4.349, 1.789], [10.578, 2.224, 2.399], [4.903, 2.849, 10.514], [1.049, 9.066, 2.357], [6.991, 5.967, 6.056], [1.86, 4.779, 0.719], [0.252, 5.907, 5.991], [1.146, 1.738, 0.284], [8.366, 9.62, 10.814], [7.397, 8.074, 3.89], [9.332, 6.409, 7.893], [1.621, 3.354, 6.97], [9.401, 4.837, 1.375], [10.031, 2.462, 7.831], [0.216, 6.149, 2.859]], "Zr": [[8.65, 10.764, 2.682], [4.346, 7.211, 7.741], [2.45, 2.429, 3.892]]}}, "run_times": ["melt and quench on the learned potential PET-MAD-S 1.6, 6 runs (97 to 102 atoms): 7,057 to 8,388 s each on 4 vCPUs (AMD EPYC).", "r²SCAN+rVV10 relaxation in VASP, 6 runs (97 to 102 atoms): 224 to 843 s each on 16 vCPUs (AMD EPYC, Intel Xeon).", "r²SCAN response to a field in VASP, 4 runs (97 to 102 atoms): 838 to 1,866 s each on 16 vCPUs (AMD EPYC, Intel Xeon).", "r²SCAN response to a field in VASP (again, by damped steps, as the Born charges had missed their sum rule), 3 runs (97 to 102 atoms): 1,143 to 3,081 s each on 16 vCPUs (AMD EPYC, Intel Xeon).", "r²SCAN+rVV10 force constants in VASP, 4 runs (97 to 102 atoms): 421 to 602 s each on 16 vCPUs (AMD EPYC, Intel Xeon).", "r²SCAN+rVV10 elastic constants in VASP, 6 runs (97 to 102 atoms): 674 to 1,659 s each on 16 vCPUs (AMD EPYC, Intel Xeon).", "HSE06 levels in VASP, 4 runs (97 to 102 atoms): 124 to 231 s each on 16 vCPUs (AMD EPYC, Intel Xeon).", "r²SCAN optical spectrum in VASP, 4 runs (97 to 102 atoms): 427 to 727 s each on 16 vCPUs (AMD EPYC, Intel Xeon)."]}